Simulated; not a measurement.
{"material": "amorphous SiO₂/largely crystalline HfO₂ with an oxide layer of 75% Sm and 25% P", "family": "dipole layers between amorphous silica and largely crystalline hafnia", "design": {"dopant": "Sm", "codopant": "P", "share": 25}, "added_cations_1e14_per_cm2": {"P": 1.81, "Sm": 5.44}, "method": "Learned potentials made this structure. NEP89 quenched the two films, and PET-MAD relaxed them, and then, with every mass set to 25 u, melted the middle of the stack at 5000 K, held it at 3200 K for 4.5 ps, cooled it to 1400 K in 9 ps and then to 100 K, and relaxed it. r²SCAN in our DFT code at 500 eV (PAW, Γ point, dipole correction) then relaxed it for up to 12 steps, towards 0.12 eV/Å. Atoms tagged 0 stayed where the potentials put them, and those tagged 2 moved as one body. The undoped stacks' and crystalline oxides' values were calculated beforehand in our DFT code, with the same PAW files. A threshold shift is the vacuum step of a blank, which is the same stack with a layer of HfO₂, less this stack's. The learned potential is poor for open 4f shells, so it melted Y in place of Sm, and only the DFT relaxation tells the two apart. There Sm is trivalent, with its 4f electrons held in the core, so their levels are left out of the gap. In trials with P alone, no chain of bonds joined the silica to the hafnia in 3 of 16 cells. The shift of such a cell is that of two separate faces with the oxide between them, and not of a bonded gate stack.", "check_against_measurements": "This method missed its check: for six elements, differences between mean shifts were 0.32 V off, where 0.25 was allowed and predicting no change gives 0.44. That supports a large change's direction, and not its size. The other quantities are unchecked. No measured shift was compared for P. No measured shift was compared for Sm.", "limits": "There is no silicon channel, gate metal or fixed charge, and the layer was put at the interface by hand. The potentials have no explicit long-range electrostatics. PET-MAD's energies favour large dipoles more than r²SCAN's do, so it probably exaggerates differences between layers. The slab's free faces can set its gap. The melt's height is fixed by an assumed volume for each oxide, which the added thickness mostly repeats.", "note": "This is one small glass. Its step scatters from glass to glass by 0.6 to 1.2 V, depending on the layer, so only the mean of many is a prediction. A state's shares are as our DFT code divides it among the atoms, and another division would give other shares.", "caution": "Some of these results are doubtful; see the notes after them.", "zero_of_the_shifts": "The blank only adds HfO₂ to HfO₂, which should shift nothing, yet its vacuum step lies 0.26 ± 0.05 V from that of the stack with no layer, for an unknown cause. So the zero of these shifts is unsure by about that much, and those from the blank were mostly more negative than the measured ones.", "threshold_shift_of_all_cells_V": {"mean": -0.531, "standard_error": 0.08, "cells": 126, "mean_from_the_stack_with_no_layer": -0.278}, "r2SCAN": {"vacuum_step_hafnia_less_silica_eV": -1.917, "slab_gap_eV": 4.059, "highest_filled_state_shares": {"O": 0.95, "Si": 0.03, "Hf": 0.0, "Sm": 0.01, "P": 0.0}, "lowest_empty_state_shares": {"O": 0.4, "Si": 0.0, "Hf": 0.58, "Sm": 0.02, "P": 0.0}, "threshold_shift_V": 0.011, "largest_force_left_eV_per_angstrom": 0.72, "dopants": {"P": {"effective_coordination_number": 3.94, "oxygen_bond_angstrom": 1.537, "share_of_its_oxygens_on_Si": 0.12, "share_of_its_oxygens_on_Hf": 0.38}, "Sm": {"effective_coordination_number": 5.44, "oxygen_bond_angstrom": 2.334, "share_of_its_oxygens_on_Si": 0.32, "share_of_its_oxygens_on_Hf": 0.61}}, "Si_O_Si_bridges": 43, "oxygens_on_one_Si": 10, "O_O_bonds": 0}, "structure_from_the_learned_potentials": {"cell_angstrom": [10.5, 10.5, 30.0], "elements": "O O O O O Si O Si O O O O Si O Si O Si O Si O O O O Si O Si Si Si O Si O O O Si O Si Si O Si Si O O Si O O Si O Si O O O O O O O Si Si O O O O Si O O O O O O Si O O Si O Hf O O O O Hf Hf O O Hf O O Hf O O Hf O Hf O O O O O Hf O Hf O O O O O O O Hf O O O Hf Hf Hf O O Hf O Hf Hf O O O Hf Hf Hf O O O O O O Hf Hf Hf O O Hf O O O O O O Hf Sm O Sm O P O O Sm O O O Sm O O Sm O O O O Sm P O", "tags": "0001011101010110011000000001011011100000001011011100110001011111101111011222212112112211212122221211222212212112211212122211112221121112111112121111111111111111111111", "positions_angstrom": [[1.98, 3.914, 8.132], [7.871, 2.614, 8.25], [5.545, 5.747, 6.754], [3.616, 7.798, 9.267], [4.013, 0.08, 6.174], [1.118, 1.149, 12.589], [1.398, 2.569, 13.453], [1.553, 6.155, 11.325], [9.98, 6.447, 5.372], [8.946, 6.917, 14.377], [4.756, 4.007, 8.522], [5.175, 10.028, 12.999], [0.583, 4.335, 8.862], [5.805, 8.647, 10.766], [2.227, 8.601, 9.84], [0.914, 9.46, 9.112], [7.845, 2.907, 6.635], [7.75, 1.914, 13.384], [2.859, 0.808, 10.046], [8.814, 4.104, 6.114], [8.344, 1.584, 5.8], [6.611, 7.559, 8.431], [1.002, 4.284, 5.718], [5.262, 9.753, 6.79], [1.362, 9.98, 6.598], [8.335, 0.04, 6.322], [10.143, 5.045, 6.213], [8.467, 1.11, 12.172], [5.351, 8.254, 6.166], [7.793, 3.434, 14.012], [1.727, 10.488, 13.554], [2.798, 0.661, 8.426], [0.856, 5.894, 12.719], [6.338, 9.308, 12.166], [6.212, 3.147, 10.621], [9.176, 7.733, 6.011], [5.084, 4.227, 6.952], [10.095, 8.07, 7.307], [2.203, 3.553, 6.544], [0.196, 9.522, 7.663], [6.27, 3.27, 6.384], [4.989, 9.603, 8.377], [6.976, 4.478, 11.193], [9.394, 0.018, 7.577], [8.658, 1.893, 10.782], [4.721, 3.219, 9.977], [2.123, 1.965, 6.239], [4.369, 5.342, 11.83], [10.008, 0.788, 12.709], [4.186, 1.709, 10.115], [6.756, 10.362, 6.661], [8.835, 9.25, 5.393], [1.266, 7.611, 10.656], [3.17, 6.361, 11.538], [10.26, 2.956, 9.034], [2.582, 0.539, 6.826], [6.294, 7.138, 6.884], [2.975, 9.807, 10.645], [7.734, 7.048, 6.203], [6.733, 3.608, 15.275], [8.296, 4.439, 10.216], [7.788, 7.963, 14.502], [5.844, 5.663, 11.095], [4.6, 5.226, 13.398], [1.686, 1.398, 11.082], [10.331, 5.324, 7.815], [3.822, 4.017, 11.051], [1.008, 5.055, 10.236], [8.72, 2.961, 9.582], [7.387, 4.392, 12.75], [3.7, 4.014, 6.136], [5.256, 8.304, 9.289], [10.17, 0.201, 17.415], [1.835, 7.38, 23.1], [5.333, 0.697, 24.628], [0.085, 1.011, 22.801], [5.332, 3.504, 24.566], [5.391, 3.706, 19.018], [8.836, 2.13, 23.095], [6.972, 3.342, 20.42], [6.632, 7.544, 15.616], [1.833, 0.698, 24.623], [3.645, 3.171, 20.256], [7.188, 8.148, 18.629], [5.336, 8.758, 24.574], [5.336, 7.382, 23.104], [2.808, 2.593, 18.467], [0.121, 2.42, 18.689], [3.586, 10.046, 24.199], [1.835, 8.015, 20.897], [0.087, 10.048, 24.197], [7.472, 0.451, 17.678], [3.584, 1.012, 22.808], [8.835, 5.945, 24.625], [5.33, 5.944, 24.628], [7.089, 8.79, 22.623], [3.392, 8.743, 17.179], [0.085, 6.264, 22.806], [8.992, 1.064, 18.785], [2.149, 10.179, 16.493], [1.833, 5.944, 24.621], [3.584, 6.265, 22.805], [1.831, 3.505, 24.56], [7.084, 6.265, 22.812], [6.984, 5.301, 20.28], [3.578, 3.534, 22.61], [0.082, 4.794, 24.19], [5.364, 9.972, 20.497], [0.084, 8.785, 22.62], [8.8, 2.388, 20.872], [0.08, 3.322, 20.467], [3.581, 4.794, 24.192], [5.334, 2.13, 23.099], [8.592, 10.161, 20.216], [0.575, 0.115, 19.803], [7.086, 10.048, 24.204], [5.334, 2.318, 21.023], [1.834, 2.129, 23.092], [7.034, 8.958, 20.505], [1.838, 8.756, 24.569], [8.834, 3.506, 24.564], [0.08, 3.536, 22.607], [1.554, 0.863, 18.149], [6.434, 3.804, 17.233], [0.042, 8.866, 20.488], [6.927, 5.585, 17.734], [7.083, 3.539, 22.613], [7.085, 1.015, 22.814], [8.836, 8.757, 24.577], [10.299, 5.086, 19.868], [5.031, 9.81, 16.573], [7.083, 4.795, 24.196], [5.278, 5.941, 19.193], [3.781, 8.771, 20.4], [8.832, 7.626, 20.91], [8.84, 0.698, 24.625], [6.891, 9.266, 16.925], [3.438, 5.089, 19.724], [5.344, 7.351, 20.906], [4.355, 7.688, 18.655], [0.942, 1.831, 15.837], [3.594, 8.788, 22.618], [0.36, 8.094, 16.079], [8.836, 7.384, 23.105], [3.75, 10.284, 14.5], [7.613, 10.288, 11.866], [10.466, 5.488, 14.553], [2.955, 9.936, 18.922], [0.538, 7.246, 17.311], [10.482, 5.826, 17.082], [10.345, 7.845, 18.579], [2.41, 4.66, 17.6], [3.586, 8.0, 15.317], [6.981, 8.125, 13.1], [8.269, 9.373, 15.284], [4.894, 6.284, 15.139], [2.046, 7.046, 17.615], [4.477, 5.096, 17.016], [0.071, 10.206, 15.358], [3.33, 1.99, 14.993], [1.906, 4.085, 15.433], [1.872, 2.513, 20.983], [7.786, 2.93, 18.523], [8.682, 6.239, 19.072], [1.937, 2.599, 14.947], [9.246, 3.791, 14.544]]}, "structure_after_r2SCAN": {"cell_angstrom": [10.5, 10.5, 30.0], "elements": "O O O O O Si O Si O O O O Si O Si O Si O Si O O O O Si O Si Si Si O Si O O O Si O Si Si O Si Si O O Si O O Si O Si O O O O O O O Si Si O O O O Si O O O O O O Si O O Si O Hf O O O O Hf Hf O O Hf O O Hf O O Hf O Hf O O O O O Hf O Hf O O O O O O O Hf O O O Hf Hf Hf O O Hf O Hf Hf O O O Hf Hf Hf O O O O O O Hf Hf Hf O O Hf O O O O O O Hf Sm O Sm O P O O Sm O O O Sm O O Sm O O O O Sm P O", "tags": "0001011101010110011000000001011011100000001011011100110001011111101111011222212112112211212122221211222212212112211212122211112221121112111112121111111111111111111111", "positions_angstrom": [[1.98, 3.914, 8.132], [7.871, 2.614, 8.25], [5.545, 5.747, 6.754], [3.586, 7.79, 9.213], [4.013, 0.08, 6.174], [1.188, 1.105, 12.402], [1.367, 2.496, 13.331], [1.598, 6.139, 11.302], [9.98, 6.447, 5.372], [8.911, 6.552, 14.273], [4.756, 4.007, 8.522], [5.57, 10.004, 12.873], [0.583, 4.335, 8.862], [5.794, 8.516, 10.709], [2.227, 8.599, 9.825], [0.914, 9.46, 9.112], [7.845, 2.907, 6.635], [7.748, 1.589, 13.213], [2.935, 0.784, 10.008], [8.814, 4.104, 6.114], [8.344, 1.584, 5.8], [6.611, 7.559, 8.431], [1.002, 4.284, 5.718], [5.262, 9.753, 6.79], [1.362, 9.98, 6.598], [8.335, 0.04, 6.322], [10.143, 5.045, 6.213], [8.552, 0.89, 11.988], [5.351, 8.254, 6.166], [7.607, 3.028, 13.949], [1.869, 10.424, 13.264], [2.798, 0.661, 8.426], [0.927, 5.838, 12.698], [6.559, 9.124, 11.996], [6.227, 3.08, 10.596], [9.176, 7.733, 6.011], [5.084, 4.227, 6.952], [10.095, 8.07, 7.307], [2.203, 3.553, 6.544], [0.196, 9.522, 7.663], [6.27, 3.27, 6.384], [4.989, 9.603, 8.377], [6.985, 4.376, 11.219], [9.394, 0.018, 7.577], [8.666, 1.793, 10.685], [4.749, 3.153, 9.927], [2.123, 1.965, 6.239], [4.336, 5.193, 11.798], [10.101, 0.686, 12.546], [4.301, 1.614, 10.074], [6.756, 10.362, 6.661], [8.835, 9.25, 5.393], [1.299, 7.608, 10.674], [3.222, 6.296, 11.485], [10.26, 2.956, 9.034], [2.582, 0.539, 6.826], [6.294, 7.138, 6.884], [2.993, 9.792, 10.639], [7.734, 7.048, 6.203], [6.386, 3.094, 15.015], [8.325, 4.38, 10.276], [7.887, 7.746, 14.308], [5.86, 5.556, 11.192], [4.461, 4.849, 13.338], [1.728, 1.457, 10.922], [10.331, 5.324, 7.815], [3.786, 3.926, 10.947], [1.002, 5.053, 10.231], [8.729, 2.937, 9.568], [7.434, 4.149, 12.77], [3.7, 4.014, 6.136], [5.232, 8.266, 9.238], [10.369, -0.11, 17.1], [2.124, 7.029, 22.739], [5.621, 0.346, 24.266], [0.373, 0.66, 22.44], [5.62, 3.154, 24.204], [5.759, 3.13, 18.474], [9.124, 1.779, 22.734], [7.279, 3.021, 20.085], [6.73, 7.476, 15.441], [2.121, 0.347, 24.262], [3.971, 2.682, 19.83], [7.411, 7.872, 18.214], [5.625, 8.407, 24.213], [5.624, 7.03, 22.743], [3.072, 2.201, 18.096], [0.465, 2.092, 18.37], [3.874, 9.695, 23.838], [2.075, 7.685, 20.529], [0.375, 9.697, 23.836], [7.665, 0.508, 17.27], [3.873, 0.661, 22.446], [9.124, 5.594, 24.264], [5.619, 5.593, 24.266], [7.377, 8.438, 22.261], [3.611, 8.415, 16.866], [0.373, 5.913, 22.444], [9.296, 0.762, 18.488], [2.354, 9.843, 16.18], [2.122, 5.593, 24.26], [3.873, 5.914, 22.444], [2.12, 3.154, 24.199], [7.373, 5.914, 22.451], [7.151, 4.938, 19.838], [3.867, 3.183, 22.249], [0.371, 4.443, 23.829], [5.651, 9.647, 20.094], [0.373, 8.434, 22.258], [9.109, 2.055, 20.57], [0.406, 2.991, 20.131], [3.869, 4.443, 23.83], [5.622, 1.779, 22.737], [8.799, 9.794, 19.819], [0.761, -0.194, 19.469], [7.374, 9.696, 23.842], [5.668, 1.948, 20.662], [2.122, 1.778, 22.73], [7.247, 8.551, 20.156], [2.126, 8.405, 24.208], [9.122, 3.155, 24.203], [0.368, 3.184, 22.246], [1.821, 0.529, 17.817], [6.998, 3.161, 16.914], [0.269, 8.527, 20.127], [6.959, 5.118, 17.182], [7.371, 3.188, 22.251], [7.373, 0.664, 22.453], [9.125, 8.406, 24.216], [10.87, 4.73, 19.336], [5.219, 9.64, 16.386], [7.371, 4.444, 23.835], [5.409, 5.558, 18.694], [4.028, 8.469, 20.065], [9.106, 7.225, 20.532], [9.128, 0.348, 24.264], [7.083, 9.171, 16.664], [3.81, 4.609, 19.531], [5.631, 7.053, 20.577], [4.549, 7.386, 18.381], [1.172, 1.588, 15.666], [3.882, 8.437, 22.256], [0.504, 7.828, 15.647], [9.124, 7.033, 22.744], [3.946, 10.112, 14.251], [7.887, 9.99, 11.59], [10.382, 5.001, 14.377], [3.176, 9.651, 18.646], [0.657, 7.069, 16.924], [10.567, 5.636, 16.738], [10.438, 7.664, 18.168], [2.271, 4.423, 17.544], [3.882, 7.706, 15.073], [7.155, 7.886, 12.867], [8.433, 9.183, 14.976], [5.186, 5.806, 15.087], [2.125, 6.883, 17.324], [4.263, 5.099, 16.984], [0.196, 9.99, 14.959], [3.467, 1.886, 14.646], [1.978, 3.897, 15.278], [2.169, 2.151, 20.625], [8.409, 2.842, 18.333], [8.897, 5.83, 18.581], [2.073, 2.441, 14.769], [8.886, 3.348, 14.847]]}, "notes_on_the_results": {"known_limit": "Where our DFT code holds a lanthanide's 4f shell in the core, it uses pslibrary's PAW files with an added f projector. That projector was set by agreement with VASP, so a repeat in VASP isn't wholly independent. "}, "run_times": ["melt and quench of 2 cells with the learned potential PET-MAD, 64 runs (166 atoms): 2,978 to 6,451 s each on 4 vCPUs (AMD EPYC, Intel Xeon).", "r²SCAN relaxation in our DFT code, 128 runs (166 atoms): 169 to 1,270 s each on 16 vCPUs (AMD EPYC, Intel Xeon).", "HSE06 single point in our DFT code, 3 runs (166 atoms): 434 to 578 s each on 16 vCPUs (AMD EPYC)."]}